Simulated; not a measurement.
{"formula": "Ag2Au4Sb", "space_group": "I4/mmm", "property": "relaxed structure and formation energy", "method": {"name": "r²SCAN", "program": "dft", "known_error": "On alloys and other crystals with few anions or none in our tests, it missed measured formation enthalpies by 0.05 eV per atom and volumes by 1.5% on average. Its competing phases and elements may have used any of our builds. Put on one zero, their energies agreed within 0.13 meV per atom in nine of ten, but about one magnetic run in fifty ended in another state."}, "notes": ["A learned potential took the relaxation's first steps, and DFT finished it. No distortion of lower symmetry was looked for, except any that an order of spins or orbitals brings, so the crystal may be unstable against one.", "The values with spin–orbit coupling rest on a further run, with no atom moved. All the others leave it out.", "The hull is built from a list of measured and predicted phases of these elements, in the same method. Most of those were relaxed by a learned potential and then loosely by DFT, which in a few left the potential's cell as it was.", "In our tests the cohesive energies of 22 transition metals missed by 0.4 eV per atom on average, and a compound carries its elements' errors in proportion.", "The states at the Fermi level are averaged over about 0.1 eV.", "The formation energy is relative to fcc Ag, fcc Au and rhombohedral Sb.", "Our list of phases has no other structure of this formula, so none was compared."], "values": {"formation_energy_eV_per_atom": 0.059, "energy_above_hull_meV_per_atom": 125, "cohesive_energy_eV_per_atom": 3.08, "band_gap_eV": 0.0, "states_at_fermi_level_per_eV_per_atom": 0.34, "unenhanced_sommerfeld_coefficient_mJ_per_K2_per_mol_of_atoms": 0.8, "density_g_per_cm3": 13.84, "volume_Å3_per_atom": 19.3, "magnetic_order": "none", "formation_energy_with_spin_orbit_eV_per_atom": 0.067, "band_gap_with_spin_orbit_eV": 0.0, "states_at_fermi_level_with_spin_orbit_per_eV_per_atom": 0.35, "dimensions_of_bonding": 3, "is_polar": false, "nearest_neighbours_Å": {"Ag–Ag": 2.78, "Au–Au": 2.86, "Au–Sb": 2.91}, "neighbours": {"Ag": "2 Ag at 2.78 Å and 8 Au at 2.86 Å", "Au": "4 Au (2 at 2.86 and 2 at 2.91 Å), 4 Ag at 2.86 Å and 3 Sb (1 at 2.91 and 2 at 3.44 Å)", "Sb": "12 Au (4 at 2.91 and 8 at 3.44 Å)"}, "shortest_distances_of_other_pairs_Å": {"Ag–Sb": 3.75}, "lowest_mixture_of_other_formulas": [{"formula": "Ag2Au3", "space_group": "P4/m", "share_of_atoms": 0.595, "formation_energy_eV_per_atom": -0.071, "structure_is_from": "OQMD"}, {"formula": "AuSb2", "space_group": "Pa-3", "share_of_atoms": 0.214, "formation_energy_eV_per_atom": -0.059, "structure_is_from": "the Materials Project"}, {"formula": "AgAu3", "space_group": "Pm-3m", "share_of_atoms": 0.191, "formation_energy_eV_per_atom": -0.06, "structure_is_from": "the Materials Project"}], "energy_above_that_mixture_meV_per_atom": 125}, "structure": {"cell": {"a": 6.975, "c": 5.553}, "sites": [["Ag", "4d", 0, 0.5, 0.25], ["Au", "8h", 0.2947, 0.2947, 0], ["Sb", "2a", 0, 0, 0]], "relaxed_in": "r²SCAN", "before_relaxation": {"source": "a calculated one from the Alexandria database", "space_group": "I4/mmm", "cell": {"a": 7.045, "c": 5.596}, "sites": [["Ag", "4d", 0, 0.5, 0.25], ["Au", "8h", 0.2951, 0.2951, 0], ["Sb", "2a", 0, 0, 0]]}}, "notes_on_the_results": {"notes": ["No lower state came from starting with parallel or opposed spins."]}, "run_times": {"relaxation_and_ground_state": ["The learned potential PET-MAD, first guess at the structure, which DFT may not use (7 atoms): 10 s on 4 vCPUs (AMD EPYC).", "r²SCAN single point, 7 runs: from 11 s (7 atoms, 256 k-points, light settings) to 32 s (14 atoms, 128 k-points, spin-polarised, light settings) on 4 vCPUs (Intel Xeon), summing to 2.1 min.", "r²SCAN single point, 2 runs (14 atoms, 128 k-points, spin-polarised, light settings): 19 s each on 16 vCPUs (Intel Xeon).", "r²SCAN relaxation (7 atoms, 7×7×7 k-mesh, 5 steps): 19 s on 4 vCPUs (Intel Xeon).", "r²SCAN relaxation (7 atoms, 9×9×9 k-mesh, 6 steps): 23 s on 16 vCPUs (Intel Xeon).", "r²SCAN single point with band energies (7 atoms, 7×7×7 k-mesh, bands at 150 k-points): 29 s on 4 vCPUs (Intel Xeon).", "r²SCAN single point with density of states (7 atoms, 6×6×6 k-mesh, 12×12×12 k-mesh for the density of states): 31 s on 4 vCPUs (Intel Xeon).", "r²SCAN+SOC single point with density of states (7 atoms, 6×6×6 k-mesh, 12×12×12 k-mesh for the density of states): 18 s on 16 vCPUs (AMD EPYC).", "Together these used 35 vCPU-minutes."]}}